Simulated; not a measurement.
{"formula": "Hf2TiCo2Si3", "space_group": "Cmcm", "property": "Bader charges", "method": {"name": "r²SCAN, with Bader's analysis of the density", "program": "our DFT code", "known_error": "In our tests on over 100 crystals, our DFT code's and VASP's mean charges of an element differed by 0.01 e in the median, and by about 0.3 e at most, in perchlorates, where our DFT code's match a calculation with all the electrons."}, "notes": ["Sites are numbered by element in the order of the structure's list, and are given only where an element's atoms differ by 0.05 e or more.", "A Bader charge is not an oxidation state: in a salt it's usually smaller, and in an alloy it also counts how the atoms share the space.", "Our own script averages the atoms' charges, and gives any maximum of the density on a bond between two like atoms of a non-metal or metalloid to those atoms.", "Electrons between the atoms, as in an electride, count as an atom's unless the density has a maximum there.", "The values leave out spin–orbit coupling.", "The remaining notes are on the crystal's structure and ground state.", "r²SCAN puts the magnetic metals Cr, Fe and Co too low in energy beside many of their compounds, so one that has been made can seem unstable, most of all where that element is among its competing phases.", "r²SCAN can give a metal moments that are too large, or that the real one lacks, and can choose the wrong order."], "caution": "The crystal's structure or ground state is in some doubt; see the notes after the results.", "values": {"mean_charges_e": {"Hf": 1.52, "Ti": 1.29, "Co": -0.85, "Si": -0.88}, "charges_of_unlike_sites_e": {"Si1": -1.37, "Si2": -0.63}, "mean_basin_volumes_Å3": {"Hf": 13.8, "Ti": 11.3, "Co": 13.8, "Si": 16.7}}, "structure": {"cell": {"a": 3.834, "b": 9.699, "c": 12.536}, "sites": [["Hf", "8f", 0, 0.0771, 0.1179], ["Ti", "4c", 0, 0.3681, 0.25], ["Co", "8f", 0, 0.2185, 0.581], ["Si", "4c", 0, 0.6745, 0.25], ["Si", "8f", 0, 0.389, 0.0454]], "relaxed_in": "r²SCAN", "starting_structure": "a calculated one, made by putting other elements into a structure from the Materials Project or the Crystallography Open Database and relaxing it with the learned potential PET-OMat"}, "ground_state": {"method": "r²SCAN", "program": "our DFT code", "energy_above_hull_meV_per_atom": 23, "magnetic_order": "antiferromagnetic", "kind_of_order_is_decided_in_this_method": false}, "notes_on_the_results": {"notes": ["The remaining notes are on the crystal's structure and ground state.", "The magnetic order is undecided, since the lowest states are too close to rank with confidence."]}, "run_times": {"this_property": ["Our DFT code, r²SCAN single point with Bader charges (32 atoms, 240 k-points, spin-polarised): 5.5 min on 16 vCPUs (AMD EPYC)."]}}